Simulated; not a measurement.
{"formula": "Rb2NpPuSe4", "space_group": "P2/m", "property": "Bader charges", "method": {"name": "r²SCAN+rVV10, with Bader's analysis of the density", "program": "our DFT code", "known_error": "In our tests on over 100 crystals, our DFT code's and VASP's mean charges of an element differed by 0.01 e in the median, and by about 0.3 e at most, in perchlorates, where our DFT code's match a calculation with all the electrons."}, "notes": ["A Bader charge is not an oxidation state: in a salt it's usually smaller, and in an alloy it also counts how the atoms share the space.", "Our own script averages the atoms' charges, and gives any maximum of the density on a bond between two like atoms of a non-metal or metalloid to those atoms.", "The values leave out spin–orbit coupling.", "The remaining notes are on the crystal's structure and ground state.", "A partly filled 5f shell has several states in r²SCAN, and a calculation can end in one that is up to 0.1 eV per atom above the lowest, with another gap and another ranking of the magnetic orders.", "The ground state's moments on neptunium and plutonium are the spins alone, without the orbital moments that spin–orbit coupling brings. The real moments on neptunium and plutonium, and their order, may be quite different, or they may vanish.", "r²SCAN puts the filled 5f levels of neptunium and plutonium too high and the empty ones too low, so the real gap may be much wider than r²SCAN's.", "With spin–orbit coupling a gap in r²SCAN+rVV10 is usually too narrow, so it needn't be nearer the real one than the gap without.", "r²SCAN+rVV10 can choose the wrong magnetic order, or give one to a crystal that really has none."], "caution": "The crystal's structure or ground state is in some doubt; see the notes after the results.", "structure": {"cell": {"a": 7.46, "b": 4.345, "c": 8.261, "beta": 107.7}, "sites": [["Rb", "1a", 0, 0, 0], ["Rb", "1e", 0.5, 0.5, 0], ["Np", "1f", 0, 0.5, 0.5], ["Pu", "1g", 0.5, 0, 0.5], ["Se", "2m", 0.2339, 0, 0.7006], ["Se", "2n", 0.2674, 0.5, 0.3002]], "relaxed_in": "r²SCAN+rVV10", "starting_structure": "a calculated one from the Alexandria database"}, "values": {"mean_charges_e": {"Rb": 0.79, "Np": 1.81, "Pu": 1.73, "Se": -1.28}, "mean_basin_volumes_Å3": {"Rb": 28.7, "Np": 22.5, "Pu": 22.1, "Se": 38.3}}, "ground_state": {"method": "r²SCAN+rVV10", "program": "our DFT code", "energy_above_hull_meV_per_atom": 0, "magnetic_order": "ferromagnetic"}, "notes_on_the_results": {"notes": ["The remaining notes are on the crystal's structure and ground state.", "The gap depends on the magnetic order: on the k-points of the final runs in r²SCAN+rVV10, an order with opposed spins at +15.1 meV per Np or Pu atom has a gap about 0.5 eV wider than the given order's."]}, "run_times": {"this_property": ["Our DFT code, r²SCAN+rVV10 single point with Bader charges (8 atoms, 160 k-points, spin-polarised): 5.0 min on 16 vCPUs (Intel Xeon)."]}}